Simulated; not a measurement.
{"material": "amorphous Sc₂O₃", "defect": "interstitial Li", "method": "These results are calculated by density functional theory, in the hybrid HSE06 unless a key names another functional. The film is modelled by 6 periodic cells, with no surface, which were chosen from 11 for a low energy and a wide gap. First the learned potential PET-MAD-S 1.6 quenched them from the melt at about 300 K/ps, with springs to keep hot anions from pairing. r²SCAN then aged each by keeping whichever of over 100 local disturbances lowered it, and r²SCAN+rVV10 relaxed it to zero stress. Plain r²SCAN then relaxed its atoms once more. Each site is a random hollow of a cell. The film only relaxes about the defect, and isn't melted or annealed with it, so an impurity that was there during growth may be bonded otherwise. The search can move the defect by a bond or more, and to another place at each charge. Our plane-wave PAW DFT code relaxed each charge at fixed volume and spin, first in r²SCAN (500 eV) from distorted starts and from the neighbouring charges' structures, and then in HSE06 (450 eV) from the best of those, at Γ. Spin–orbit coupling and zero-point motion are left out. Charged cells have Kumagai and Oba's correction, and vertical levels that of Gake et al., both in our own code, with the film's dielectric constants from perturbation theory in r²SCAN, at Γ in one to three of its cells.", "known_error": "In our tests, mostly on vacancies, H and main-group guests in oxides and nitrides, a site's thermodynamic level in HSE06 moved by 0.05 eV in VASP at the same structures (root mean square), by 0.2 in a cell four times as large, and by 0.2 with 60% more starts, which moved a mean of six sites by 0.1. Most hardly moved, and a few by 1 eV or more. Those starts moved HSE06's vertical levels by 0.4 eV, and formation energies in both HSE06 and r²SCAN by 0.2, apart from two sites in Si₃N₄. Where we compared them, HSE06's gaps of such cells lay from about 1.5 eV under measured ones (SiO₂ and AlN) to about 1 over (Nb₂O₅), so whether a level near an edge is in a real film's gap isn't settled.", "check_against_measurements": "In HSE06, eleven vertical levels in amorphous oxides were 0.9 eV from measured absorption, photoemission and detrapping energies (root mean square), which misses our bar of 0.6, though an absorption also has the attraction that these leave out. The error in a change was 1.2 eV, against 2.1 for predicting none. HSE06's thermodynamic levels in two silicate glasses failed against redox potentials in melts: under 80% of pairs were in order, and changes were worse than predicting none. A melt compensates each charge and these cells don't, and the errors follow the defect's charge, by about 1 eV for each unit.", "definitions": "A level is the Fermi level at which two relaxed charges are equal in energy, whatever barrier lies between them. A vertical level keeps the atoms of its first charge, and has no attraction between electron and hole. Each method's edges are its own highest filled and lowest empty levels of the same cell with nothing added. They can be tail states, and they and the film's own traps can lie on the miscoordinated atoms that a fast quench leaves. U is the level at which a charge gains an electron less that at which it loses one. It is given only at sites where every carrier is on or beside the defect, and the spin on the Li changes in both steps with no bond between anions made or broken, so its mean needn't be the difference of the mean levels. A carrier counts as spread if under about half of it lies in a sphere of 15 atoms' volume. So small a cell can't hold a shallow, hydrogen-like state. A state with no unpaired electron is spin-restricted. Each method has its own state of each charge, which is the lowest that it found, except that one with a spread carrier has to be 0.7 eV lower to count, and one with a carrier trapped elsewhere 0.5 eV. Charges that weren't tried can be lower, as the film itself can trap further carriers. A bond is any contact within 0.45 Å of the covalent radii's sum that no third atom bridges at over 80°. Formation energies have the Fermi level at the method's own valence edge, and exchange atoms with bcc Li. They leave out what the glass itself gained, where undoing the defect shows a gain. If the Li held all the change, its formal valence would be the charge. An atom's spin or share is that in its Voronoi cell.", "charges_tried": ["+1", "0"], "site": "3 of 6", "place_angstrom": [2.35, 2.14, 4.4], "the_host_cells_atoms_by_number_of_bonds_in_r2scan": {"O": {"3": 7, "4": 50, "5": 6}, "Sc": {"5": 7, "6": 29, "7": 6}}, "structure_before_relaxing_made_from_the_r2scan_host": {"lattice_angstrom": [[10.972, 0.239, -0.041], [0.236, 10.695, 0.01], [-0.048, 0.009, 10.808]], "positions_angstrom": {"O1": [4.18, 3.76, 8.28], "O2": [5.96, 6.38, 5.42], "O3": [0.23, 6.99, 4.33], "O4": [0.62, 2.57, 6.99], "O5": [9.85, 4.39, 8.11], "O6": [0.27, 7.98, 7.55], "O7": [0.22, 4.17, 4.36], "O8": [7.71, 6.17, 3.17], "O9": [1.71, 3.65, 9.35], "O10": [9.76, 1.34, 1.84], "O11": [8.09, -0.69, 7.94], "O12": [7.61, 0.47, 4.57], "O13": [7.88, 9.4, 2.67], "O14": [1.5, 1.31, 2.19], "O15": [1.94, 10.64, 6.9], "O16": [4.22, 0.92, 4.02], "O17": [9.3, 4.05, 2.15], "O18": [-0.25, 9.26, 2.39], "O19": [7.07, 4.14, 0.46], "O20": [6.58, 1.28, 6.84], "O21": [6.93, 5.18, 7.94], "O22": [2.82, 6.62, 3.83], "O23": [0.93, 1.33, 10.35], "O24": [1.37, 5.54, 7.01], "O25": [4.03, 7.01, 0.28], "O26": [11.72, 9.63, -0.66], "O27": [4.0, 6.42, 8.24], "O28": [6.54, 8.11, 7.61], "O29": [1.69, 6.77, 1.56], "O30": [8.19, 8.28, 5.46], "O31": [10.54, 9.99, 5.22], "O32": [5.22, 7.27, 2.76], "O33": [5.82, 3.65, 5.78], "O34": [2.28, 9.43, 1.46], "O35": [6.67, 1.41, 1.3], "O36": [9.64, 6.09, 6.08], "O37": [5.17, 10.01, 1.73], "O38": [3.79, 4.3, 0.58], "O39": [10.69, 11.37, 8.3], "O40": [10.3, 1.82, 4.45], "O41": [3.21, 4.38, 5.56], "O42": [4.7, 4.45, 3.07], "O43": [3.5, 8.24, 6.4], "O44": [3.96, 1.74, 12.04], "O45": [5.71, 9.26, 9.97], "O46": [1.3, 6.37, 9.72], "O47": [8.92, 2.56, 9.82], "O48": [8.96, 7.36, 8.43], "O49": [3.56, 0.89, 9.41], "O50": [3.49, 1.9, 6.35], "O51": [9.5, 5.49, 10.38], "O52": [1.06, 3.85, 1.47], "O53": [8.34, 4.19, 4.85], "O54": [7.43, 7.45, 0.47], "O55": [6.28, 1.52, 9.4], "O56": [2.64, -1.31, 4.02], "O57": [9.92, 6.72, 1.88], "O58": [9.0, 9.52, 10.46], "O59": [2.86, 8.79, 9.02], "O60": [5.72, 9.3, 4.69], "O61": [5.0, 10.31, 7.2], "O62": [8.97, 2.26, 6.78], "O63": [6.28, 2.6, 3.51], "Sc64": [11.25, 5.75, 11.49], "Sc65": [3.24, 5.11, 9.64], "Sc66": [3.38, 10.79, 2.51], "Sc67": [5.12, 5.11, 7.04], "Sc68": [10.87, 2.71, 8.92], "Sc69": [2.15, 8.03, 10.79], "Sc70": [1.43, 8.18, 3.07], "Sc71": [5.54, 8.17, 0.94], "Sc72": [7.47, 2.34, 5.36], "Sc73": [6.38, 11.13, 3.12], "Sc74": [3.35, -0.17, 5.74], "Sc75": [2.03, 10.66, 8.92], "Sc76": [9.13, 8.59, 1.39], "Sc77": [4.24, 7.82, 4.6], "Sc78": [8.17, 4.42, 9.31], "Sc79": [-0.04, 2.64, 2.84], "Sc80": [10.2, 9.48, 8.8], "Sc81": [10.64, 6.22, 8.31], "Sc82": [-0.76, 7.9, 5.8], "Sc83": [5.21, 0.51, -0.06], "Sc84": [6.48, 4.84, 4.14], "Sc85": [7.56, 8.52, 9.39], "Sc86": [4.33, 2.88, 4.68], "Sc87": [2.22, 7.37, 7.64], "Sc88": [1.61, 5.48, 4.97], "Sc89": [9.98, 3.91, 6.11], "Sc90": [9.64, 5.66, 3.78], "Sc91": [8.02, 1.26, 8.33], "Sc92": [7.74, 6.69, 6.81], "Sc93": [9.41, 0.14, 3.63], "Sc94": [11.11, 11.64, 6.27], "Sc95": [8.35, 2.48, 0.98], "Sc96": [6.69, -0.76, 6.32], "Sc97": [8.23, 5.66, 1.2], "Sc98": [5.38, 3.2, 1.54], "Sc99": [2.4, 3.46, 7.21], "Sc100": [3.68, 5.93, 2.04], "Sc101": [4.72, 8.59, 8.21], "Sc102": [2.25, 2.61, 11.27], "Sc103": [7.01, 8.0, 3.85], "Sc104": [4.85, 1.64, 7.94], "Sc105": [0.61, 10.67, 1.03], "Li106": [2.35, 2.14, 4.4]}}, "gap_in_hse06_ev": 5.31, "gap_in_r2scan_ev": 3.99, "levels": [{"charges": "+1/0", "above_valence_edge_in_hse06_ev": 4.94, "below_conduction_edge_in_hse06_ev": 0.37, "above_valence_edge_in_r2scan_ev": 3.97}], "states_in_hse06": [{"charge": "+1", "unpaired_electrons": 0, "lowest_of_the_charges_tried_at_fermi_levels": "below 4.94 eV", "formation_energy_in_r2scan_ev": -3.45, "correction_included_in_hse06_ev": 0.13, "bonds_of_the_added_Li": "O at 1.90, O at 1.95, O at 1.96, O at 1.96 Å", "unpaired_electrons_tried_in_either_method": [0], "starts": {"HSE06": 1, "r²SCAN": 10}, "largest_force_ev_per_angstrom": 0.019, "relaxed_positions_of_atoms_that_moved_over_0.15_angstrom": {"O24": [1.58, 5.53, 6.95], "O33": [5.66, 3.75, 5.78], "O40": [10.66, 1.73, 4.36], "O41": [2.63, 3.84, 5.1], "Sc67": [5.27, 5.19, 7.17], "Sc79": [-0.1, 2.65, 2.68], "Li106": [1.16, 2.64, 4.98]}}, {"charge": "0", "unpaired_electrons": 1, "carriers": "on or beside the defect", "lowest_of_the_charges_tried_at_fermi_levels": "above 4.94 eV", "formation_energy_in_r2scan_ev": 0.52, "bonds_of_the_added_Li": "O at 1.89, O at 1.94, O at 2.00 Å", "atoms_with_most_spin": [{"atom": "Sc86", "spin": 0.26, "from_the_added_atom_angstrom": 3.1, "bonds": "O at 2.06, O at 2.08, O at 2.10, O at 2.18, O at 2.31, O at 2.34 Å"}, {"atom": "Li106", "spin": 0.2}, {"atom": "Sc88", "spin": 0.14, "from_the_added_atom_angstrom": 3.0, "bonds": "O at 2.00, O at 2.04, O at 2.07, O at 2.10, O at 2.18 Å"}], "other_minima": [{"uncorrected_energy_over_this_in_hse06_ev": 0.17, "unpaired_electrons": 1}], "unpaired_electrons_tried_in_either_method": [1], "starts": {"HSE06": 2, "r²SCAN": 17}, "largest_force_ev_per_angstrom": 0.031, "relaxed_positions_of_atoms_that_moved_over_0.15_angstrom": {"O40": [10.7, 1.69, 4.37], "O41": [3.36, 4.57, 5.78], "O52": [0.99, 3.82, 1.34], "Li106": [1.18, 2.48, 5.04]}}]}